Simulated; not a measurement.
{"formula": "Zn2V2O7", "space_group": "C2/m", "property": "core-level binding energy in X-ray photoemission", "of": {"line": "V 2p3/2"}, "method": {"name": "HSE06 without the valence electrons' spin–orbit coupling, with a core electron taken out of one atom in a supercell of 55 atoms, and the valence electrons relaxed (ΔSCF)", "program": "dft", "known_error": "In our tests without moments, this calculation in HSE06 put 15 measured lines of elements past Ti too low by 0.4 to 2.8 eV, so only differences between one element's crystals should be set against measurements."}, "notes": ["The hole leaves the supercell charged. The DFT code adds 0.49 eV for its periodic images, with the electrons' permittivity of 4.7 to 5.1 that it gives in r²SCAN.", "Counted from the valence band's top, an energy tells as much of that top as of the atom's charge, and a spectrum that is counted from the Fermi level would lie higher.", "The energies are the calculation's own, with no measured line to set their scale. In the supercell, the DFT code's search for a lower state of the electrons was off. Satellites, vibrations and surfaces are left out.", "The remaining notes are on the crystal's structure and ground state.", "In our tests on thirteen oxides of pentavalent V, the gap in r²SCAN was from 13% narrower than the measured one to 30% wider, and more often wider."], "structure": {"cell": {"a": 6.577, "b": 8.435, "c": 4.98, "beta": 105.4}, "sites": [["Zn", "4g", 0, 0.3146, 0], ["V", "4i", 0.2352, 0, 0.4004], ["O", "2c", 0, 0, 0.5], ["O", "4i", 0.4223, 0, 0.7234], ["O", "8j", 0.2223, 0.1672, 0.2091]], "relaxed_in": "r²SCAN", "starting_structure": "a calculated one from the Materials Project"}, "values": {"binding_energy_from_the_valence_band_top_eV": 514.33, "counted_from": "the valence band's top"}, "ground_state": {"method": "r²SCAN", "program": "dft", "energy_above_hull_meV_per_atom": 23, "magnetic_order": "none"}, "notes_on_the_results": {"notes": ["The same calculation in plain r²SCAN gives 517.31 eV. Part of that difference is the core's own, and alike in all of the element's crystals.", "The remaining notes are on the crystal's structure and ground state.", "The crystal lies 23 meV per atom above another structure of this formula, one from the Materials Project in space group C2/c."]}, "run_times": {"this_property": ["HSE06 single point (11 atoms, 30 k-points): 16 s on 16 vCPUs (AMD EPYC).", "r²SCAN DFPT permittivity and Born charges with their ground state (11 atoms, 144 k-points, 288-point k-mesh for the field's response in a reduced basis): 3.3 min on 16 vCPUs (AMD EPYC).", "pydefect, image-charge correction: 2 s on 4 vCPUs (AMD EPYC).", "HSE06 ΔSCF core-level binding energy from a ground state and a spin-polarised core-hole run (55 atoms, 6 k-points): 13 min on 16 vCPUs (AMD EPYC).", "r²SCAN single point (11 atoms, 30 k-points): 4 s on 4 vCPUs (AMD EPYC).", "r²SCAN ΔSCF core-level binding energy from a ground state and a spin-polarised core-hole run (55 atoms, 6 k-points): 34 s on 16 vCPUs (AMD EPYC).", "Together these used 4.6 vCPU-hours."]}}